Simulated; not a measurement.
{"property": "adsorption energy", "adsorbate": "NH", "adsorbate_name": "imidogen", "adsorbate_formula": "HN", "surface": "a free monolayer of MoS₂", "series": ["Adsorption of NHx on a free monolayer of MoS₂, changing the number of H"], "definition": "The energy of the slab with one adsorbate, less those of the relaxed clean slab and the free adsorbate, so that a negative one means binding. It has no zero-point, thermal or spin–orbit term.", "method": "Plane-wave PAW DFT, with a dipole correction and Gaussian smearing of 0.01 eV, extrapolated to none. r²SCAN+rVV10 relaxed the slabs at a cutoff of 570 eV with a shifted 2×2 mesh. rev-vdW-DF2, RPBE-D3, HSE06-D3 and ωB97M-V are self-consistent single points on those structures, at 510 eV (570 for ωB97M-V). D3 is the dftd3 library's, with zero damping for RPBE and Becke–Johnson damping for HSE06. The free adsorbate is in a box, at Γ. The DFT code's cutoffs are the middle of a smooth edge, and its single points have its search for lower electronic states. The slab's runs have no spin, and that with the adsorbate was tested for a magnetic state.", "slab": "The sheet has the bulk crystal's lattice, and one atom is held so that it can't drift. Its cell has 32 S and 16 Mo, and one adsorbate on one side, which is 0.72 per nm².", "search": "The learned potential PET-MAD with D3 proposed poses from 80 starts and 24 further moves. DFT took a few steps in 4 trials, starting with 0 or 2 unpaired electrons, and went on to relax 1. The search was for the whole molecule, and didn't look for its reactions, whose products may lie much lower. Starts were put in contact, so a barrier may lie between the gas and a structure here.", "known_errors": "Against 9 measured energies of hydrocarbons, N₂ and CO on graphite or graphene, r²SCAN+rVV10 passed our check. It missed them by 0.01 eV on average (3% of their mean), and changes between like cases by 0.02 eV (7%). The other methods' errors in the energies were 6% in rev-vdW-DF2 and 6% in RPBE-D3. None of those adsorbates was a radical or a reactive fragment, so this case counts as unchecked. In 76 adsorptions of molecules on silicon and, less often, its oxide and nitride, mostly weak ones, the mean differences from our values corrected to CCSD(T) were 8% (0.05 eV) for r²SCAN+rVV10, 10% for rev-vdW-DF2, 12% for ωB97M-V, 15% for RPBE-D3 and 17% for HSE06-D3. In 70 random cases, two searches that were at least as thorough as this one differed by over 0.05 eV in five (by up to 1.2 eV, or about 50%), and in a sixth only one of them found a minimum with the molecule whole. So a lower structure is missed in a few per cent or more. In 25 cases, 1.3 to 2 times the area moved the energy by 0.02 eV on average (1%), and 0.19 at most. In 27 cases on nine crystalline faces, a slab half as thick again moved it by 0.01 eV on average (1%) and 0.08 at most, but on rutile TiO₂(110) the thickness moved it by up to 0.3 eV (12%).", "adsorption_energy_eV": {"r²SCAN+rVV10": -1.78, "rev-vdW-DF2": -2.0, "RPBE-D3": -1.83, "HSE06-D3": -1.78, "ωB97M-V": -1.56}, "agreement": "The 5 functionals agree on the sign. They span 0.44 eV, or 25% of r²SCAN+rVV10's value.", "in_r²SCAN+rVV10": {"geometry": {"about": "A bond here is a distance within 0.4 Å of the sum of two covalent radii, or 0.3 Å with H.", "binding": "Its N is bonded to 1 S of the surface.", "bonds_to_the_surface": {"adsorbate N to surface S (which had bonds to 3 Mo)": {"ang": [1.55], "bond_index_ICOBI": [1.19]}}, "height_of_its_lowest_N_over_the_outermost_S_ang": 1.47, "its_most_changed_bonds_free_and_adsorbed_ang": {"N–H": [[1.04, 1.022]]}, "largest_move_in_the_slab_but_for_H_ang": {"S": 0.07}, "shortest_distance_to_its_periodic_images_ang": 11.92}, "parts_of_the_energy_eV": {"straining_the_slab": 0.05, "straining_the_adsorbate": 0.01, "joining_the_two_in_those_shapes": -1.84}, "rVV10's_term_within_the_whole_eV": -0.11, "bader_charges_e": {"net_on_the_adsorbate's_atoms": -0.93, "at_its_closest_bonds_before_and_after": {"adsorbate N": [-0.32, -1.33], "surface S (which had bonds to 3 Mo)": [-0.66, 0.34]}}, "dipole_of_the_free_adsorbate_debye": 1.52, "shift_of_the_vacuum_level_on_adsorption_eV": 0.07, "moments_muB": {"free_adsorbate": 2.0, "clean_slab": 0.0, "slab_with_the_adsorbate": 0.0, "of_which_on_the_adsorbate_by_hirshfeld": 0.0}, "vibrations": {"about": "Harmonic and unscaled. The slab is fixed but for atoms bonded to the adsorbate (unless 6.5 or more times as heavy as their partner), so some modes are partly the slab's. The zero-point change is with all of it fixed. The adsorbed list has only modes with over 12% of their kinetic energy on the adsorbate. Modes against the surface are rough, and those under 100 cm⁻¹ aren't listed.", "free_per_cm": [3262], "adsorbed_per_cm": [3442, 1111, 942, 303, 247, 177, 161], "change_of_zero_point_energy_on_adsorption_eV": 0.17}, "structure": {"about": "In Å, from the slab's nearest atom, with z along the outward normal.", "cell_ang": [[12.693, 0.0, 0.0], [-6.346, 10.992, 0.0], [0.0, 0.0, 20.0]], "adsorbate": ["N 0.00 -0.18 1.54", "H 0.00 0.73 2.01"], "nearest_atoms_of_the_slab": ["S 0.00 0.00 0.00", "S 1.59 2.76 0.07", "S -1.59 2.76 0.07", "S -1.58 -2.73 0.08", "S 1.59 -2.73 0.08", "Mo 0.00 -1.84 -1.49", "S -3.17 0.02 0.07", "S 3.17 0.02 0.07", "Mo 1.62 0.94 -1.51", "Mo -1.62 0.94 -1.51"]}}, "orbital_levels_from_the_vacuum_eV": {"about": "A thin slab's edges differ from a thick crystal's, and may be those of either face. An empty level within 1.2 eV of the vacuum is left out.", "r²SCAN+rVV10": {"clean_slab_over_the_whole_zone": {"highest_filled": -6.16, "lowest_empty": -4.4}, "free_adsorbate": {"highest_filled": -8.48, "lowest_empty": -3.37}, "clean_slab_on_the_mesh": {"highest_filled": -6.19, "lowest_empty": -4.34}, "with_the_adsorbate_on_the_mesh": {"highest_filled": -6.17, "lowest_empty": -4.42, "shares_of_those_on_the_adsorbate": [0.27, 0.0]}}, "HSE06": {"clean_slab_over_the_whole_zone": {"highest_filled": -6.38, "lowest_empty": -4.23}, "free_adsorbate": {"highest_filled": -9.35, "lowest_empty": -2.98}, "clean_slab_on_the_mesh": {"highest_filled": -6.44, "lowest_empty": -4.16}, "with_the_adsorbate_on_the_mesh": {"highest_filled": -6.44, "lowest_empty": -4.27, "shares_of_those_on_the_adsorbate": [0.15, 0.0]}}}, "runs_below": "They are those on the slab with its adsorbate, and any that ran out of memory. The references' had like inputs, and are left out with their warnings. The first steps were stopped after six on purpose, which the DFT code can call a failure.", "run_times": ["search for poses with the learned potential PET-MAD-S 1.6.0 and D3 (50 atoms): 260 s on 16 vCPUs (AMD EPYC).", "r²SCAN+rVV10 first steps from several poses in the DFT code (50 atoms): 656 s on 8 vCPUs (Intel Xeon).", "r²SCAN+rVV10 forces at displaced structures, for vibrations, in the DFT code (50 atoms): 427 s on 8 vCPUs (AMD EPYC).", "r²SCAN+rVV10 single point (50 atoms): 456 s on 8 vCPUs (AMD EPYC).", "rev-vdW-DF2 and RPBE single points (50 atoms): 42 s on 8 vCPUs (AMD EPYC).", "HSE06 single point (50 atoms): 677 s on 8 vCPUs (AMD EPYC).", "run in the DFT code that needed more memory: 3,930 s on 8 vCPUs (Intel Xeon).", "ωB97M-V single point (50 atoms): 2,290 s on 16 vCPUs (Intel Xeon)."]}